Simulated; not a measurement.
{"material": "amorphous Tm₀.₈Ta₀.₂O₁.₇ on 4H-SiC", "family": "amorphous insulators on GaN and silicon carbide", "design": {"channel": "4H-SiC", "host": "Tm", "guest": "Ta", "share": 0.2, "nitrogen": 0}, "what": "one periodic stack of amorphous Tm₀.₈Ta₀.₂O₁.₇ and 4H-SiC(0001), with two interfaces", "formula": "Ta7Tm27C120H24O70Si120", "method": "Quenched from the melt with the learned potential PET-MAD, and partly relaxed in r²SCAN (our DFT code) with the channel's inner planes held. The barriers use this stack's line-up, HSE06 edges for the channel, and dielectric-dependent PBE0 edges for the vibrating glass. The channel is two mirrored halves, whose backs are capped with hydrogen and face each other across a gap.", "check_against_measurements": {"summary": "Barriers for holes were compared with 18 photoemission values from three groups, mostly of simple oxides on GaN. A change of insulator within one group's values was 0.63 eV off, against 1.03 eV for predicting no change, but among the metal oxides alone it was hardly better than predicting no change. Barriers for electrons failed the same check (1.6 eV off, no better than no change), and oxynitrides, the interface's own dipole and the other properties are unchecked.", "properties": {"barrier for holes": {"bar": "missed, with an error in a change of 0.63 eV, where 0.5 was allowed and predicting no change gives 1.03", "least_change_taken_as_resolved": "0.65 eV"}}, "failed": {"barrier for electrons": "an error in a change of 1.63 eV, against a bar of 0.50 and 1.60 for predicting no change"}}, "known_limit": "Against 12 measured cases on GaN and SiC, ten of this method's conduction edges were within about 0.8 eV, as often high as low. MgO's was about 3 eV too low, and that of an oxide of Al and Ti 1.5 eV too high. So a change in the barrier for electrons between insulators was no better than predicting none. Where our DFT code holds a lanthanide's 4f shell in the core, it uses pslibrary's PAW files with an added f projector. That projector was set by agreement with VASP, so a repeat in VASP isn't wholly independent.", "caveats": ["The learned potential treated Tm as Lu. DFT has Tm with its 4f shell in the core, so the edges leave out any 4f levels.", "By our own rule, a cell is partly crystallised if its cations' strongest Bragg peak is over half a perfect crystal's. Glassy ones have 0.15 to 0.4 of it, and some lie between.", "The hybrid's gaps of these glasses can miss those of real films by about 2 eV either way. Silica's is 9.9 eV against a measured 8.9 (Afanas'ev and Stesmans, 2000), and MgO's barriers on GaN are 2.3 eV for holes and 0.1 for electrons, against a measured 1.2 and 2.8 (Supardan and colleagues, 2019)."], "quench_ps": 14.1, "partly_crystallised": false, "strongest_bragg_peak_of_the_cations": 0.348, "barriers_ev": {"electrons": 0.827, "holes": 1.885}, "r2scan_gap_at_one_k_point_ev": 2.855, "largest_force_left_ev_angstrom": 0.078, "structure_from_learned_potential": {"lattice_angstrom": [[9.228, 5.328, 0.0], [-9.228, 5.328, 0.0], [0.0, 0.0, 44.075]], "sites_fractional": [["Si", 0.0013, 0.4957, 0.6217], ["Si", 0.1643, 0.8364, 0.6225], ["Si", 0.9965, 0.0022, 0.6216], ["Si", 0.1692, 0.334, 0.622], ["Si", 0.3331, 0.6653, 0.6221], ["Si", 0.3344, 0.1669, 0.6213], ["Si", 0.5023, 0.5004, 0.6203], ["Si", 0.6675, 0.8353, 0.6224], ["Si", 0.4951, 0.9961, 0.6224], ["Si", 0.6691, 0.3339, 0.6201], ["Si", 0.8364, 0.6647, 0.6218], ["Si", 0.8311, 0.1642, 0.6222], ["C", 0.167, 0.6681, 0.6086], ["C", 0.3319, 0.9999, 0.6075], ["C", 0.1678, 0.1672, 0.6078], ["C", 0.3346, 0.5004, 0.6075], ["C", 0.4991, 0.8316, 0.608], ["C", 0.5009, 0.3332, 0.6071], ["C", 0.669, 0.668, 0.6081], ["C", 0.8307, 0.9995, 0.607], ["C", 0.6642, 0.1641, 0.6079], ["C", 0.8361, 0.4992, 0.6069], ["C", 0.9988, 0.8347, 0.6078], ["C", 0.0007, 0.3296, 0.6076], ["Si", 0.1669, 0.6672, 0.5651], ["Si", 0.3329, 0.9999, 0.5647], ["Si", 0.1668, 0.1667, 0.5647], ["Si", 0.3333, 0.5003, 0.5645], ["Si", 0.4998, 0.833, 0.5649], ["Si", 0.4999, 0.3332, 0.5642], ["Si", 0.6674, 0.6673, 0.5648], ["Si", 0.8326, 0.9999, 0.5645], ["Si", 0.6663, 0.1658, 0.5648], ["Si", 0.834, 0.5, 0.5644], ["Si", 0.9997, 0.8336, 0.5648], ["Si", 1.0, 0.3323, 0.5648], ["C", 0.1667, 0.5, 0.5505], ["C", 0.3333, 0.8333, 0.5505], ["C", 0.1667, 1.0, 0.5505], ["C", 0.3333, 0.3333, 0.5505], ["C", 0.5, 0.6667, 0.5505], ["C", 0.5, 0.1667, 0.5505], ["C", 0.6667, 0.5, 0.5505], ["C", 0.8333, 0.8333, 0.5505], ["C", 0.6667, 1.0, 0.5505], ["C", 0.8333, 0.3333, 0.5505], ["C", 0.0, 0.6667, 0.5505], ["C", 0.0, 0.1667, 0.5505], ["Si", 0.1667, 0.5, 0.5075], ["Si", 0.3333, 0.8333, 0.5075], ["Si", 0.1667, 1.0, 0.5075], ["Si", 0.3333, 0.3333, 0.5075], ["Si", 0.5, 0.6667, 0.5075], ["Si", 0.5, 0.1667, 0.5075], ["Si", 0.6667, 0.5, 0.5075], ["Si", 0.8333, 0.8333, 0.5075], ["Si", 0.6667, 1.0, 0.5075], ["Si", 0.8333, 0.3333, 0.5075], ["Si", 0.0, 0.6667, 0.5075], ["Si", 0.0, 0.1667, 0.5075], ["C", 0.1667, 0.6667, 0.4932], ["C", 0.3333, 0.0, 0.4932], ["C", 0.1667, 0.1667, 0.4932], ["C", 0.3333, 0.5, 0.4932], ["C", 0.5, 0.8333, 0.4932], ["C", 0.5, 0.3333, 0.4932], ["C", 0.6667, 0.6667, 0.4932], ["C", 0.8333, 0.0, 0.4932], ["C", 0.6667, 0.1667, 0.4932], ["C", 0.8333, 0.5, 0.4932], ["C", 0.0, 0.8333, 0.4932], ["C", 0.0, 0.3333, 0.4932], ["Si", 0.1667, 0.6667, 0.4504], ["Si", 0.3333, 0.0, 0.4504], ["Si", 0.1667, 0.1667, 0.4504], ["Si", 0.3333, 0.5, 0.4504], ["Si", 0.5, 0.8333, 0.4504], ["Si", 0.5, 0.3333, 0.4504], ["Si", 0.6667, 0.6667, 0.4504], ["Si", 0.8333, 0.0, 0.4504], ["Si", 0.6667, 0.1667, 0.4504], ["Si", 0.8333, 0.5, 0.4504], ["Si", 0.0, 0.8333, 0.4504], ["Si", 0.0, 0.3333, 0.4504], ["C", 1.0, 0.5, 0.4362], ["C", 0.1667, 0.8333, 0.4362], ["C", 0.0, 0.0, 0.4362], ["C", 0.1667, 0.3333, 0.4362], ["C", 0.3333, 0.6667, 0.4362], ["C", 0.3333, 0.1667, 0.4362], ["C", 0.5, 0.5, 0.4362], ["C", 0.6667, 0.8333, 0.4362], ["C", 0.5, 1.0, 0.4362], ["C", 0.6667, 0.3333, 0.4362], ["C", 0.8333, 0.6667, 0.4362], ["C", 0.8333, 0.1667, 0.4362], ["Si", 1.0, 0.5, 0.3933], ["Si", 0.1667, 0.8333, 0.3933], ["Si", 0.0, 0.0, 0.3933], ["Si", 0.1667, 0.3333, 0.3933], ["Si", 0.3333, 0.6667, 0.3933], ["Si", 0.3333, 0.1667, 0.3933], ["Si", 0.5, 0.5, 0.3933], ["Si", 0.6667, 0.8333, 0.3933], ["Si", 0.5, 1.0, 0.3933], ["Si", 0.6667, 0.3333, 0.3933], ["Si", 0.8333, 0.6667, 0.3933], ["Si", 0.8333, 0.1667, 0.3933], ["C", 0.1667, 0.6667, 0.3789], ["C", 0.3333, 0.0, 0.3789], ["C", 0.1667, 0.1667, 0.3789], ["C", 0.3333, 0.5, 0.3789], ["C", 0.5, 0.8333, 0.3789], ["C", 0.5, 0.3333, 0.3789], ["C", 0.6667, 0.6667, 0.3789], ["C", 0.8333, 0.0, 0.3789], ["C", 0.6667, 0.1667, 0.3789], ["C", 0.8333, 0.5, 0.3789], ["C", 0.0, 0.8333, 0.3789], ["C", 0.0, 0.3333, 0.3789], ["H", 0.1667, 0.6667, 0.3547], ["H", 0.3333, 0.0, 0.3547], ["H", 0.1667, 0.1667, 0.3547], ["H", 0.3333, 0.5, 0.3547], ["H", 0.5, 0.8333, 0.3547], ["H", 0.5, 0.3333, 0.3547], ["H", 0.6667, 0.6667, 0.3547], ["H", 0.8333, 0.0, 0.3547], ["H", 0.6667, 0.1667, 0.3547], ["H", 0.8333, 0.5, 0.3547], ["H", 0.0, 0.8333, 0.3547], ["H", 0.0, 0.3333, 0.3547], ["Si", 0.9933, 0.5007, 0.9993], ["Si", 0.1592, 0.8335, 0.0018], ["Si", 0.9992, 0.006, 0.9976], ["Si", 0.1614, 0.3353, 0.0005], ["Si", 0.33, 0.6694, 0.0004], ["Si", 0.3326, 0.1654, 0.9998], ["Si", 0.4954, 0.4976, 0.0002], ["Si", 0.6649, 0.8347, 0.9989], ["Si", 0.496, 0.9971, 0.0022], ["Si", 0.6633, 0.3347, 0.9995], ["Si", 0.8264, 0.6682, 0.9982], ["Si", 0.8249, 0.166, 0.9985], ["C", 0.162, 0.6664, 0.0142], ["C", 0.3293, 0.9979, 0.0149], ["C", 0.1659, 0.1691, 0.0136], ["C", 0.33, 0.502, 0.014], ["C", 0.4982, 0.8322, 0.0145], ["C", 0.4978, 0.3331, 0.0144], ["C", 0.6615, 0.6669, 0.0137], ["C", 0.8306, 0.0019, 0.0132], ["C", 0.6615, 0.167, 0.0141], ["C", 0.8291, 0.5021, 0.0137], ["C", 0.9941, 0.8357, 0.0132], ["C", 0.993, 0.3329, 0.0134], ["Si", 0.1657, 0.6663, 0.0573], ["Si", 0.3326, 0.9999, 0.0576], ["Si", 0.1664, 0.1669, 0.0567], ["Si", 0.333, 0.5005, 0.0571], ["Si", 0.5001, 0.8328, 0.0574], ["Si", 0.5, 0.3335, 0.0571], ["Si", 0.6661, 0.6668, 0.0567], ["Si", 0.8331, 0.0004, 0.0564], ["Si", 0.6662, 0.167, 0.0571], ["Si", 0.8324, 0.5005, 0.0567], ["Si", 0.9985, 0.8338, 0.0567], ["Si", 0.9983, 0.3328, 0.0568], ["C", 0.1667, 0.5, 0.0713], ["C", 0.3333, 0.8333, 0.0713], ["C", 0.1667, 1.0, 0.0713], ["C", 0.3333, 0.3333, 0.0713], ["C", 0.5, 0.6667, 0.0713], ["C", 0.5, 0.1667, 0.0713], ["C", 0.6667, 0.5, 0.0713], ["C", 0.8333, 0.8333, 0.0713], ["C", 0.6667, 1.0, 0.0713], ["C", 0.8333, 0.3333, 0.0713], ["C", 0.0, 0.6667, 0.0713], ["C", 0.0, 0.1667, 0.0713], ["Si", 0.1667, 0.5, 0.1143], ["Si", 0.3333, 0.8333, 0.1143], ["Si", 0.1667, 1.0, 0.1143], ["Si", 0.3333, 0.3333, 0.1143], ["Si", 0.5, 0.6667, 0.1143], ["Si", 0.5, 0.1667, 0.1143], ["Si", 0.6667, 0.5, 0.1143], ["Si", 0.8333, 0.8333, 0.1143], ["Si", 0.6667, 1.0, 0.1143], ["Si", 0.8333, 0.3333, 0.1143], ["Si", 0.0, 0.6667, 0.1143], ["Si", 0.0, 0.1667, 0.1143], ["C", 0.1667, 0.6667, 0.1286], ["C", 0.3333, 0.0, 0.1286], ["C", 0.1667, 0.1667, 0.1286], ["C", 0.3333, 0.5, 0.1286], ["C", 0.5, 0.8333, 0.1286], ["C", 0.5, 0.3333, 0.1286], ["C", 0.6667, 0.6667, 0.1286], ["C", 0.8333, 0.0, 0.1286], ["C", 0.6667, 0.1667, 0.1286], ["C", 0.8333, 0.5, 0.1286], ["C", 0.0, 0.8333, 0.1286], ["C", 0.0, 0.3333, 0.1286], ["Si", 0.1667, 0.6667, 0.1714], ["Si", 0.3333, 0.0, 0.1714], ["Si", 0.1667, 0.1667, 0.1714], ["Si", 0.3333, 0.5, 0.1714], ["Si", 0.5, 0.8333, 0.1714], ["Si", 0.5, 0.3333, 0.1714], ["Si", 0.6667, 0.6667, 0.1714], ["Si", 0.8333, 0.0, 0.1714], ["Si", 0.6667, 0.1667, 0.1714], ["Si", 0.8333, 0.5, 0.1714], ["Si", 0.0, 0.8333, 0.1714], ["Si", 0.0, 0.3333, 0.1714], ["C", 1.0, 0.5, 0.1855], ["C", 0.1667, 0.8333, 0.1855], ["C", 0.0, 0.0, 0.1855], ["C", 0.1667, 0.3333, 0.1855], ["C", 0.3333, 0.6667, 0.1855], ["C", 0.3333, 0.1667, 0.1855], ["C", 0.5, 0.5, 0.1855], ["C", 0.6667, 0.8333, 0.1855], ["C", 0.5, 1.0, 0.1855], ["C", 0.6667, 0.3333, 0.1855], ["C", 0.8333, 0.6667, 0.1855], ["C", 0.8333, 0.1667, 0.1855], ["Si", 1.0, 0.5, 0.2285], ["Si", 0.1667, 0.8333, 0.2285], ["Si", 0.0, 0.0, 0.2285], ["Si", 0.1667, 0.3333, 0.2285], ["Si", 0.3333, 0.6667, 0.2285], ["Si", 0.3333, 0.1667, 0.2285], ["Si", 0.5, 0.5, 0.2285], ["Si", 0.6667, 0.8333, 0.2285], ["Si", 0.5, 1.0, 0.2285], ["Si", 0.6667, 0.3333, 0.2285], ["Si", 0.8333, 0.6667, 0.2285], ["Si", 0.8333, 0.1667, 0.2285], ["C", 0.1667, 0.6667, 0.2428], ["C", 0.3333, 0.0, 0.2428], ["C", 0.1667, 0.1667, 0.2428], ["C", 0.3333, 0.5, 0.2428], ["C", 0.5, 0.8333, 0.2428], ["C", 0.5, 0.3333, 0.2428], ["C", 0.6667, 0.6667, 0.2428], ["C", 0.8333, 0.0, 0.2428], ["C", 0.6667, 0.1667, 0.2428], ["C", 0.8333, 0.5, 0.2428], ["C", 0.0, 0.8333, 0.2428], ["C", 0.0, 0.3333, 0.2428], ["H", 0.1667, 0.6667, 0.2671], ["H", 0.3333, 0.0, 0.2671], ["H", 0.1667, 0.1667, 0.2671], ["H", 0.3333, 0.5, 0.2671], ["H", 0.5, 0.8333, 0.2671], ["H", 0.5, 0.3333, 0.2671], ["H", 0.6667, 0.6667, 0.2671], ["H", 0.8333, 0.0, 0.2671], ["H", 0.6667, 0.1667, 0.2671], ["H", 0.8333, 0.5, 0.2671], ["H", 0.0, 0.8333, 0.2671], ["H", 0.0, 0.3333, 0.2671], ["O", 0.8589, 0.3168, 0.7146], ["O", 0.3153, 0.2497, 0.8915], ["Tm", 0.838, 0.7578, 0.8732], ["Tm", 0.6188, 0.3965, 0.7537], ["Ta", 0.9808, 0.0747, 0.8205], ["O", 0.3481, 0.5085, 0.9105], ["O", 0.0016, 0.4811, 0.658], ["Tm", 0.4127, 0.0446, 0.7505], ["O", 0.5026, 0.4952, 0.6581], ["O", 0.667, 0.3333, 0.9619], ["O", 0.0501, 0.3453, 0.7677], ["O", 0.2415, 0.7101, 0.9092], ["O", 0.5082, 0.6595, 0.7074], ["O", 0.1838, 0.3464, 0.6594], ["O", 0.0964, 0.1439, 0.7215], ["O", 0.8267, 0.9229, 0.8443], ["Tm", 0.8315, 0.2186, 0.7588], ["O", 0.163, 0.3482, 0.9634], ["O", 0.2562, 0.8482, 0.8539], ["O", 0.38, 0.357, 0.7072], ["Tm", 0.1352, 0.4868, 0.9303], ["O", 0.4844, 0.4844, 0.963], ["O", 0.7264, 0.087, 0.8993], ["Tm", 0.1263, 0.0039, 0.6908], ["O", 0.11, 0.1141, 0.7857], ["O", 0.6836, 0.1152, 0.8384], ["O", 0.686, 0.3188, 0.8962], ["Tm", 0.1656, 0.8798, 0.8121], ["O", 0.9542, 0.8228, 0.7855], ["O", 0.8119, 0.0549, 0.7243], ["Tm", 0.7214, 0.7091, 0.6902], ["Tm", 0.3065, 0.3061, 0.9374], ["O", 0.6705, 0.6133, 0.8402], ["Tm", 0.2835, 0.803, 0.6926], ["O", 0.842, 0.0502, 0.7888], ["Tm", 0.2393, 0.2964, 0.7567], ["Tm", 0.1826, 0.5609, 0.7591], ["O", 0.3927, 0.004, 0.9125], ["O", 0.9896, 0.5049, 0.9621], ["O", 0.6195, 0.5703, 0.7809], ["O", 0.6695, 0.3718, 0.8234], ["O", 0.4652, 0.9098, 0.7216], ["O", 0.6702, 0.8406, 0.6599], ["O", 0.3315, 0.653, 0.6602], ["Tm", 0.8385, 0.0172, 0.9326], ["O", 0.5083, 0.7484, 0.8285], ["O", 0.8221, 0.1558, 0.6593], ["Tm", 0.812, 0.6013, 0.8055], ["O", 0.3458, 0.1748, 0.6594], ["O", 0.1623, 0.8363, 0.9635], ["O", 0.8495, 0.5261, 0.7619], ["Tm", 0.8112, 0.5087, 0.9314], ["O", 0.6651, 0.8375, 0.9612], ["Ta", 0.3526, 0.5107, 0.6882], ["Tm", 0.6403, 0.9156, 0.8613], ["O", 0.8006, 0.1577, 0.9612], ["O", 0.6716, 0.4901, 0.707], ["O", 0.9149, 0.8278, 0.7165], ["Tm", 0.2489, 0.0289, 0.8788], ["O", 0.6659, 0.3397, 0.6576], ["O", 0.48, 0.9787, 0.6591], ["O", 0.0148, 0.238, 0.8417], ["O", 0.7149, 0.834, 0.8995], ["O", 0.966, 0.5101, 0.8994], ["Tm", 0.6438, 0.9958, 0.6908], ["O", 0.1648, 0.853, 0.6596], ["O", 0.6343, 0.2063, 0.7742], ["O", 0.2169, 0.9286, 0.7243], ["O", 0.8387, 0.6549, 0.6587], ["O", 0.8115, 0.6641, 0.9615], ["Tm", 0.8858, 0.5007, 0.6929], ["O", 0.4861, 0.9789, 0.9643], ["O", 0.1074, 0.0142, 0.8414], ["O", 0.6824, 0.5676, 0.9017], ["Ta", 0.5614, 0.1648, 0.8181], ["O", 0.2042, 0.4564, 0.7161], ["Tm", 0.9314, 0.9817, 0.7525], ["Ta", 0.3116, 0.8482, 0.9403], ["O", 0.5308, 0.2018, 0.7133], ["O", 0.1624, 0.7292, 0.7796], ["Ta", 0.105, 0.6744, 0.8717], ["Tm", 0.5575, 0.3915, 0.8667], ["Tm", 0.0201, 0.7384, 0.7471], ["O", 0.3263, 0.6857, 0.9624], ["O", 0.4416, 0.1615, 0.8501], ["Tm", 0.2179, 0.3772, 0.8698], ["O", 0.1458, 0.5322, 0.8575], ["O", 0.3417, 0.1622, 0.9632], ["O", 0.0005, 0.0211, 0.9609], ["O", 0.392, 0.0071, 0.7988], ["Ta", 0.5127, 0.3162, 0.6854], ["Tm", 0.5727, 0.6518, 0.929], ["Tm", 0.6138, 0.1557, 0.9303], ["O", 0.0469, 0.8121, 0.8941], ["Ta", 0.4942, 0.5832, 0.8117], ["O", 0.0934, 0.6332, 0.7162], ["Tm", 0.8673, 0.2887, 0.8759], ["Tm", 0.9939, 0.246, 0.6935], ["O", 0.3909, 0.4245, 0.8379], ["O", 0.0362, 0.2871, 0.9037], ["O", 0.9719, 0.6739, 0.8412], ["O", 0.3467, 0.5253, 0.7805], ["O", 0.4011, 0.2423, 0.7631], ["O", 0.9927, 0.0166, 0.6581]]}, "structure_after_r2scan": {"lattice_angstrom": [[9.228, 5.328, 0.0], [-9.228, 5.328, 0.0], [0.0, 0.0, 44.075]], "sites_fractional": [["Si", 0.0047, 0.4961, 0.6212], ["Si", 0.1672, 0.8354, 0.6223], ["Si", 0.9992, 0.0024, 0.622], ["Si", 0.1722, 0.3335, 0.6217], ["Si", 0.3358, 0.664, 0.622], ["Si", 0.3371, 0.166, 0.6214], ["Si", 0.5051, 0.4997, 0.6203], ["Si", 0.6704, 0.8356, 0.6228], ["Si", 0.4982, 0.9958, 0.6224], ["Si", 0.6725, 0.3335, 0.6199], ["Si", 0.8391, 0.6645, 0.6219], ["Si", 0.8346, 0.165, 0.6219], ["C", 0.1702, 0.668, 0.6084], ["C", 0.3347, 0.9995, 0.6076], ["C", 0.1703, 0.1665, 0.6079], ["C", 0.3374, 0.4999, 0.6074], ["C", 0.5016, 0.8312, 0.6082], ["C", 0.5033, 0.3327, 0.6071], ["C", 0.6712, 0.6678, 0.6084], ["C", 0.8335, 0.9995, 0.6071], ["C", 0.6668, 0.1638, 0.6079], ["C", 0.8384, 0.4992, 0.6068], ["C", 0.0012, 0.8347, 0.608], ["C", 0.0036, 0.3299, 0.6073], ["Si", 0.1675, 0.6673, 0.5651], ["Si", 0.3334, 0.9998, 0.5648], ["Si", 0.1671, 0.1664, 0.5648], ["Si", 0.3339, 0.5001, 0.5645], ["Si", 0.5003, 0.8329, 0.565], ["Si", 0.5002, 0.3329, 0.5643], ["Si", 0.6677, 0.6674, 0.565], ["Si", 0.8331, 0.9997, 0.5647], ["Si", 0.6665, 0.1657, 0.5648], ["Si", 0.8344, 0.5, 0.5644], ["Si", 0.0001, 0.8337, 0.565], ["Si", 0.0005, 0.3321, 0.5647], ["C", 0.1667, 0.5, 0.5505], ["C", 0.3333, 0.8333, 0.5505], ["C", 0.1667, 1.0, 0.5505], ["C", 0.3333, 0.3333, 0.5505], ["C", 0.5, 0.6667, 0.5505], ["C", 0.5, 0.1667, 0.5505], ["C", 0.6667, 0.5, 0.5505], ["C", 0.8333, 0.8333, 0.5505], ["C", 0.6667, 1.0, 0.5505], ["C", 0.8333, 0.3333, 0.5505], ["C", 0.0, 0.6667, 0.5505], ["C", 0.0, 0.1667, 0.5505], ["Si", 0.1667, 0.5, 0.5075], ["Si", 0.3333, 0.8333, 0.5075], ["Si", 0.1667, 1.0, 0.5075], ["Si", 0.3333, 0.3333, 0.5075], ["Si", 0.5, 0.6667, 0.5075], ["Si", 0.5, 0.1667, 0.5075], ["Si", 0.6667, 0.5, 0.5075], ["Si", 0.8333, 0.8333, 0.5075], ["Si", 0.6667, 1.0, 0.5075], ["Si", 0.8333, 0.3333, 0.5075], ["Si", 0.0, 0.6667, 0.5075], ["Si", 0.0, 0.1667, 0.5075], ["C", 0.1667, 0.6667, 0.4932], ["C", 0.3333, 0.0, 0.4932], ["C", 0.1667, 0.1667, 0.4932], ["C", 0.3333, 0.5, 0.4932], ["C", 0.5, 0.8333, 0.4932], ["C", 0.5, 0.3333, 0.4932], ["C", 0.6667, 0.6667, 0.4932], ["C", 0.8333, 0.0, 0.4932], ["C", 0.6667, 0.1667, 0.4932], ["C", 0.8333, 0.5, 0.4932], ["C", 0.0, 0.8333, 0.4932], ["C", 0.0, 0.3333, 0.4932], ["Si", 0.1667, 0.6667, 0.4504], ["Si", 0.3333, 0.0, 0.4504], ["Si", 0.1667, 0.1667, 0.4504], ["Si", 0.3333, 0.5, 0.4504], ["Si", 0.5, 0.8333, 0.4504], ["Si", 0.5, 0.3333, 0.4504], ["Si", 0.6667, 0.6667, 0.4504], ["Si", 0.8333, 0.0, 0.4504], ["Si", 0.6667, 0.1667, 0.4504], ["Si", 0.8333, 0.5, 0.4504], ["Si", 0.0, 0.8333, 0.4504], ["Si", 0.0, 0.3333, 0.4504], ["C", 1.0, 0.5, 0.4362], ["C", 0.1667, 0.8333, 0.4362], ["C", 0.0, 0.0, 0.4362], ["C", 0.1667, 0.3333, 0.4362], ["C", 0.3333, 0.6667, 0.4362], ["C", 0.3333, 0.1667, 0.4362], ["C", 0.5, 0.5, 0.4362], ["C", 0.6667, 0.8333, 0.4362], ["C", 0.5, 1.0, 0.4362], ["C", 0.6667, 0.3333, 0.4362], ["C", 0.8333, 0.6667, 0.4362], ["C", 0.8333, 0.1667, 0.4362], ["Si", 1.0, 0.5, 0.3933], ["Si", 0.1667, 0.8333, 0.3933], ["Si", 0.0, 0.0, 0.3933], ["Si", 0.1667, 0.3333, 0.3933], ["Si", 0.3333, 0.6667, 0.3933], ["Si", 0.3333, 0.1667, 0.3933], ["Si", 0.5, 0.5, 0.3933], ["Si", 0.6667, 0.8333, 0.3933], ["Si", 0.5, 1.0, 0.3933], ["Si", 0.6667, 0.3333, 0.3933], ["Si", 0.8333, 0.6667, 0.3933], ["Si", 0.8333, 0.1667, 0.3933], ["C", 0.1667, 0.6667, 0.3789], ["C", 0.3333, 0.0, 0.3789], ["C", 0.1667, 0.1667, 0.3789], ["C", 0.3333, 0.5, 0.3789], ["C", 0.5, 0.8333, 0.3789], ["C", 0.5, 0.3333, 0.3789], ["C", 0.6667, 0.6667, 0.3789], ["C", 0.8333, 0.0, 0.3789], ["C", 0.6667, 0.1667, 0.3789], ["C", 0.8333, 0.5, 0.3789], ["C", 0.0, 0.8333, 0.3789], ["C", 0.0, 0.3333, 0.3789], ["H", 0.1667, 0.6667, 0.3547], ["H", 0.3333, 0.0, 0.3547], ["H", 0.1667, 0.1667, 0.3547], ["H", 0.3333, 0.5, 0.3547], ["H", 0.5, 0.8333, 0.3547], ["H", 0.5, 0.3333, 0.3547], ["H", 0.6667, 0.6667, 0.3547], ["H", 0.8333, 0.0, 0.3547], ["H", 0.6667, 0.1667, 0.3547], ["H", 0.8333, 0.5, 0.3547], ["H", 0.0, 0.8333, 0.3547], ["H", 0.0, 0.3333, 0.3547], ["Si", 0.9973, 0.5007, 0.9994], ["Si", 0.1619, 0.833, 0.0018], ["Si", 0.0028, 0.0052, 0.9982], ["Si", 0.1643, 0.3351, 0.0006], ["Si", 0.3324, 0.6693, 0.0011], ["Si", 0.3354, 0.1653, 0.0001], ["Si", 0.4969, 0.4964, 0.0007], ["Si", 0.667, 0.8342, 0.9993], ["Si", 0.4983, 0.9972, 0.0028], ["Si", 0.6661, 0.3345, 0.9994], ["Si", 0.8269, 0.6664, 0.9981], ["Si", 0.8277, 0.1653, 0.9989], ["C", 0.1641, 0.6665, 0.0145], ["C", 0.331, 0.9976, 0.0151], ["C", 0.1685, 0.169, 0.0139], ["C", 0.3319, 0.5018, 0.0143], ["C", 0.5007, 0.8324, 0.0149], ["C", 0.5004, 0.3326, 0.0146], ["C", 0.6631, 0.6663, 0.0138], ["C", 0.8333, 0.0013, 0.0134], ["C", 0.6639, 0.1669, 0.0142], ["C", 0.832, 0.5019, 0.0135], ["C", 0.9957, 0.8339, 0.013], ["C", 0.9956, 0.3325, 0.0135], ["Si", 0.1659, 0.6662, 0.0573], ["Si", 0.3328, 0.9998, 0.0576], ["Si", 0.1669, 0.167, 0.0567], ["Si", 0.3333, 0.5005, 0.0572], ["Si", 0.5005, 0.8327, 0.0575], ["Si", 0.5004, 0.3332, 0.0571], ["Si", 0.6662, 0.6666, 0.0568], ["Si", 0.8335, 0.0003, 0.0565], ["Si", 0.6665, 0.167, 0.0572], ["Si", 0.833, 0.5005, 0.0566], ["Si", 0.9986, 0.8332, 0.0566], ["Si", 0.9987, 0.3327, 0.0567], ["C", 0.1667, 0.5, 0.0713], ["C", 0.3333, 0.8333, 0.0713], ["C", 0.1667, 1.0, 0.0713], ["C", 0.3333, 0.3333, 0.0713], ["C", 0.5, 0.6667, 0.0713], ["C", 0.5, 0.1667, 0.0713], ["C", 0.6667, 0.5, 0.0713], ["C", 0.8333, 0.8333, 0.0713], ["C", 0.6667, 1.0, 0.0713], ["C", 0.8333, 0.3333, 0.0713], ["C", 0.0, 0.6667, 0.0713], ["C", 0.0, 0.1667, 0.0713], ["Si", 0.1667, 0.5, 0.1143], ["Si", 0.3333, 0.8333, 0.1143], ["Si", 0.1667, 1.0, 0.1143], ["Si", 0.3333, 0.3333, 0.1143], ["Si", 0.5, 0.6667, 0.1143], ["Si", 0.5, 0.1667, 0.1143], ["Si", 0.6667, 0.5, 0.1143], ["Si", 0.8333, 0.8333, 0.1143], ["Si", 0.6667, 1.0, 0.1143], ["Si", 0.8333, 0.3333, 0.1143], ["Si", 0.0, 0.6667, 0.1143], ["Si", 0.0, 0.1667, 0.1143], ["C", 0.1667, 0.6667, 0.1286], ["C", 0.3333, 0.0, 0.1286], ["C", 0.1667, 0.1667, 0.1286], ["C", 0.3333, 0.5, 0.1286], ["C", 0.5, 0.8333, 0.1286], ["C", 0.5, 0.3333, 0.1286], ["C", 0.6667, 0.6667, 0.1286], ["C", 0.8333, 0.0, 0.1286], ["C", 0.6667, 0.1667, 0.1286], ["C", 0.8333, 0.5, 0.1286], ["C", 0.0, 0.8333, 0.1286], ["C", 0.0, 0.3333, 0.1286], ["Si", 0.1667, 0.6667, 0.1714], ["Si", 0.3333, 0.0, 0.1714], ["Si", 0.1667, 0.1667, 0.1714], ["Si", 0.3333, 0.5, 0.1714], ["Si", 0.5, 0.8333, 0.1714], ["Si", 0.5, 0.3333, 0.1714], ["Si", 0.6667, 0.6667, 0.1714], ["Si", 0.8333, 0.0, 0.1714], ["Si", 0.6667, 0.1667, 0.1714], ["Si", 0.8333, 0.5, 0.1714], ["Si", 0.0, 0.8333, 0.1714], ["Si", 0.0, 0.3333, 0.1714], ["C", 1.0, 0.5, 0.1855], ["C", 0.1667, 0.8333, 0.1855], ["C", 0.0, 0.0, 0.1855], ["C", 0.1667, 0.3333, 0.1855], ["C", 0.3333, 0.6667, 0.1855], ["C", 0.3333, 0.1667, 0.1855], ["C", 0.5, 0.5, 0.1855], ["C", 0.6667, 0.8333, 0.1855], ["C", 0.5, 1.0, 0.1855], ["C", 0.6667, 0.3333, 0.1855], ["C", 0.8333, 0.6667, 0.1855], ["C", 0.8333, 0.1667, 0.1855], ["Si", 1.0, 0.5, 0.2285], ["Si", 0.1667, 0.8333, 0.2285], ["Si", 0.0, 0.0, 0.2285], ["Si", 0.1667, 0.3333, 0.2285], ["Si", 0.3333, 0.6667, 0.2285], ["Si", 0.3333, 0.1667, 0.2285], ["Si", 0.5, 0.5, 0.2285], ["Si", 0.6667, 0.8333, 0.2285], ["Si", 0.5, 1.0, 0.2285], ["Si", 0.6667, 0.3333, 0.2285], ["Si", 0.8333, 0.6667, 0.2285], ["Si", 0.8333, 0.1667, 0.2285], ["C", 0.1667, 0.6667, 0.2428], ["C", 0.3333, 0.0, 0.2428], ["C", 0.1667, 0.1667, 0.2428], ["C", 0.3333, 0.5, 0.2428], ["C", 0.5, 0.8333, 0.2428], ["C", 0.5, 0.3333, 0.2428], ["C", 0.6667, 0.6667, 0.2428], ["C", 0.8333, 0.0, 0.2428], ["C", 0.6667, 0.1667, 0.2428], ["C", 0.8333, 0.5, 0.2428], ["C", 0.0, 0.8333, 0.2428], ["C", 0.0, 0.3333, 0.2428], ["H", 0.1667, 0.6667, 0.2671], ["H", 0.3333, 0.0, 0.2671], ["H", 0.1667, 0.1667, 0.2671], ["H", 0.3333, 0.5, 0.2671], ["H", 0.5, 0.8333, 0.2671], ["H", 0.5, 0.3333, 0.2671], ["H", 0.6667, 0.6667, 0.2671], ["H", 0.8333, 0.0, 0.2671], ["H", 0.6667, 0.1667, 0.2671], ["H", 0.8333, 0.5, 0.2671], ["H", 0.0, 0.8333, 0.2671], ["H", 0.0, 0.3333, 0.2671], ["O", 0.8709, 0.3133, 0.7137], ["O", 0.3408, 0.2563, 0.8914], ["Tm", 0.8616, 0.763, 0.8725], ["Tm", 0.6352, 0.3934, 0.7527], ["Ta", 0.9997, 0.0792, 0.8204], ["O", 0.3674, 0.5125, 0.911], ["O", 0.0102, 0.4833, 0.6574], ["Tm", 0.4258, 0.0403, 0.7507], ["O", 0.5079, 0.4926, 0.6585], ["O", 0.6754, 0.334, 0.962], ["O", 0.0707, 0.3498, 0.7693], ["O", 0.2614, 0.7158, 0.9091], ["O", 0.5109, 0.6539, 0.708], ["O", 0.1901, 0.3444, 0.6591], ["O", 0.1072, 0.1399, 0.7217], ["O", 0.8472, 0.9296, 0.845], ["Tm", 0.8521, 0.2246, 0.7587], ["O", 0.169, 0.3485, 0.9636], ["O", 0.2795, 0.8542, 0.8536], ["O", 0.3897, 0.3539, 0.7078], ["Tm", 0.1532, 0.4938, 0.9305], ["O", 0.4868, 0.4818, 0.9636], ["O", 0.7441, 0.0888, 0.8998], ["Tm", 0.1365, 0.0018, 0.6899], ["O", 0.1259, 0.1123, 0.7855], ["O", 0.7031, 0.1135, 0.8387], ["O", 0.7076, 0.3226, 0.8975], ["Tm", 0.1835, 0.8812, 0.8118], ["O", 0.9718, 0.819, 0.7851], ["O", 0.8247, 0.053, 0.7243], ["Tm", 0.7281, 0.7094, 0.6903], ["Tm", 0.3119, 0.3048, 0.9374], ["O", 0.6961, 0.6151, 0.8396], ["Tm", 0.2982, 0.8046, 0.6914], ["O", 0.8599, 0.0535, 0.7889], ["Tm", 0.2562, 0.2948, 0.756], ["Tm", 0.2055, 0.5639, 0.7585], ["O", 0.4065, 0.0066, 0.9129], ["O", 1.0, 0.5065, 0.9621], ["O", 0.6419, 0.5658, 0.7809], ["O", 0.7002, 0.372, 0.8249], ["O", 0.4781, 0.9086, 0.7214], ["O", 0.6749, 0.8422, 0.6604], ["O", 0.3368, 0.6502, 0.6602], ["Tm", 0.8467, 0.0137, 0.9337], ["O", 0.535, 0.7504, 0.8273], ["O", 0.83, 0.1596, 0.6589], ["Tm", 0.8351, 0.5962, 0.8052], ["O", 0.35, 0.1724, 0.6597], ["O", 0.1672, 0.8362, 0.9635], ["O", 0.8687, 0.5179, 0.7613], ["Tm", 0.8287, 0.509, 0.9315], ["O", 0.671, 0.8371, 0.9616], ["Ta", 0.3588, 0.5066, 0.6878], ["Tm", 0.6567, 0.9142, 0.8616], ["O", 0.8057, 0.1549, 0.9616], ["O", 0.6809, 0.4892, 0.7066], ["O", 0.9265, 0.8237, 0.7163], ["Tm", 0.2721, 0.0349, 0.8781], ["O", 0.6733, 0.3385, 0.6574], ["O", 0.4859, 0.9796, 0.6594], ["O", 0.037, 0.2432, 0.8419], ["O", 0.7327, 0.8343, 0.8998], ["O", 0.9881, 0.5132, 0.8991], ["Tm", 0.6569, 0.0079, 0.6908], ["O", 0.1696, 0.8494, 0.6595], ["O", 0.6513, 0.2058, 0.7741], ["O", 0.2307, 0.9287, 0.7235], ["O", 0.8429, 0.6548, 0.6588], ["O", 0.8066, 0.6583, 0.9612], ["Tm", 0.897, 0.4997, 0.6925], ["O", 0.4915, 0.9805, 0.965], ["O", 0.1244, 0.0159, 0.8415], ["O", 0.7066, 0.5722, 0.9008], ["Ta", 0.5833, 0.1654, 0.8182], ["O", 0.2107, 0.4454, 0.7163], ["Tm", 0.9444, 0.9787, 0.7526], ["Ta", 0.3196, 0.8506, 0.941], ["O", 0.5432, 0.2002, 0.713], ["O", 0.1869, 0.7374, 0.7781], ["Ta", 0.13, 0.6796, 0.8716], ["Tm", 0.5825, 0.3956, 0.8665], ["Tm", 0.0368, 0.7366, 0.746], ["O", 0.3291, 0.6868, 0.9632], ["O", 0.4656, 0.1662, 0.8501], ["Tm", 0.2424, 0.3839, 0.8695], ["O", 0.1765, 0.5414, 0.8578], ["O", 0.3463, 0.1619, 0.9636], ["O", 0.009, 0.0194, 0.9615], ["O", 0.4118, 0.0087, 0.7993], ["Ta", 0.5207, 0.3139, 0.6851], ["Tm", 0.5955, 0.6493, 0.93], ["Tm", 0.6268, 0.1552, 0.9309], ["O", 0.071, 0.8178, 0.8939], ["Ta", 0.5176, 0.5835, 0.8109], ["O", 0.1102, 0.6316, 0.7153], ["Tm", 0.887, 0.2891, 0.8764], ["Tm", 0.0055, 0.2393, 0.6928], ["O", 0.4167, 0.4278, 0.8379], ["O", 0.061, 0.2929, 0.9036], ["O", 0.9962, 0.677, 0.841], ["O", 0.3692, 0.5246, 0.7799], ["O", 0.4183, 0.2409, 0.7639], ["O", 0.9979, 0.0184, 0.6587]]}, "definitions": "The barrier for holes is the channel's valence edge less the insulator's, and that for electrons is the insulator's conduction edge less the channel's. By our own rule, the glass's valence edge passes over one filled level for every 20 anions, which in oxides usually puts it 0.2 to 0.7 eV under the highest, and with nitrogen can put it further. Its conduction edge passes over up to as many empty levels that are spread over fewer than ten atoms.", "run_times": ["r²SCAN and HSE06 on the channel's crystal in our DFT code (8 atoms): 8 s on 16 vCPUs (Intel Xeon).", "melt, quench and vibrations of the glass with PET-MAD, 6 runs (97 atoms): 732 to 1,465 s each on 4 vCPUs (AMD EPYC, Intel Xeon).", "r²SCAN relaxation of the glass in our DFT code, 6 runs (97 atoms): 130 to 481 s each on 16 vCPUs (AMD EPYC, Intel Xeon).", "levels of the glass in our DFT code, once with HSE06 and twice with dielectric-dependent PBE0, 6 runs (97 atoms): 181 to 296 s each on 16 vCPUs (AMD EPYC).", "melt and quench of the insulator on the channel with PET-MAD, 10 runs (272 atoms): 606 to 1,728 s each on 16 vCPUs (AMD EPYC, Intel Xeon).", "r²SCAN relaxation of the stack in our DFT code, 10 runs (368 atoms): 291 to 757 s each on 16 vCPUs (Intel Xeon)."]}